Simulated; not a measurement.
{"material": "amorphous Al₂O₃ on monolayer MoTe₂", "family": "amorphous insulators on monolayer channels", "design": {"channel": "MoTe2", "host": "Al", "guest": null, "share": 0.2, "nitrogen": 0}, "what": "one periodic stack of amorphous Al₂O₃ and monolayer MoTe₂, with two interfaces", "formula": "Al68Mo12H8O106Te24", "method": "A stack is periodic, with one perfect trigonal prismatic sheet of 12 formula units between the two faces of a film of the insulator. The film was melted and quenched alone by the learned potential PET-MAD, with every mass set to 25 u, and four hydrogens on each face, which extra anions balance (two H₂O in an oxide). Restraints kept it within 21 Å, the anions apart, and each hydrogen on an anion near its face. That potential, with D3's dispersion, laid the sheet on the film and set the stack's height. Then r²SCAN+rVV10 relaxed its atoms for up to about eight steps at Γ, and r²SCAN at one other k-point lined up the sheet and the film's middle by the potentials at their atoms. The insulator's edges are medians over 6 cells of the glass alone, which PET-MAD quenched and r²SCAN relaxed. They are from PBE0 with 1/ε∞ of exact exchange, in one snapshot of PET-MAD's zero-point and 300 K vibrations. The sheet is cut from the 2H crystal, as r²SCAN+rVV10 relaxes that. Its edges are the free sheet's in HSE06, each moved as spin–orbit coupling moves r²SCAN's. The code is our DFT code, but for the crystal, the spin–orbit shifts and the glass's ε∞, which are VASP's.", "check_against_measurements": {"summary": "This method failed its check, against 20 barriers for holes by photoemission on MoS₂ and WS₂ of one or more layers. A change of insulator was 1.31 eV off (root mean square), where 0.5 was allowed and predicting no change gives 1.28. The values were 1.0 eV off, and the worst, one each of TiO₂ and ZnO, 2.5 eV. Three changes of channel on silica were 0.95 eV off, against 0.57. Six conduction edges by internal photoemission were from 0.4 eV too low to 1.4 eV too high. These figures are from before hydrogen was tethered to the anions in the melt. The channel's gap, which the barrier for electrons subtracts, is unchecked, as are the density, the permittivity and the bonds.", "properties": {}}, "caveats": ["The barriers rest on the dipoles of the film's faces, which the potential and the assumed amount of hydrogen set, and the standard errors leave that out. The potential feels no long-range field, and nothing keeps a film unpolarised. So a stack's barriers are for the film's middle, between faces whose own can differ by 2 eV. An insulator that is grown on a sheet may meet it quite differently, and its screening of the sheet's gap isn't included.", "A stack has a gap if r²SCAN gives it over 0.3 eV at its one k-point. The others are averaged in, and the mean is unsound if they are the majority.", "By our own rule, a cell is partly crystallised if its cations' strongest Bragg peak is over half a perfect crystal's. Glassy ones have 0.15 to 0.4 of it, and some lie between.", "The hybrid's gaps of these glasses can miss those of real films by about 2 eV either way. Silica's is 9.9 eV against a measured 8.9 (Afanas'ev and Stesmans, 2000).", "The quick quench leaves defects in some films, such as molecules of water, or silicon with under four anions."], "this_stack": {"electron_barrier_ev": 0.767, "hole_barrier_ev": 5.11, "r2scan_gap_at_one_k_point_ev": 1.531}, "mean_of_all_stacks": {"electron_barrier_ev": 1.482, "hole_barrier_ev": 4.395, "percent_with_a_gap": 100.0}, "partly_crystallised": false, "strongest_bragg_peak_of_the_cations": 0.193, "closest_pair_across_without_hydrogen": {"atoms": "Te–O", "angstrom": 3.17}, "hydrogens_on_no_anion": 0, "oxygens_with_two_or_more_hydrogens": 1, "quench_ps": 14.7, "structure_from_learned_potential": {"lattice_angstrom": [[12.271, 0.0, 0.0], [-6.135, 10.627, 0.0], [0.0, 0.0, 27.967]], "sites_fractional": [["Mo", 0.1629, 0.6433, 0.0585], ["Te", 0.8288, 0.3084, 0.9948], ["Te", 0.8308, 0.3088, 0.1237], ["Mo", 0.3294, 0.9759, 0.0592], ["Te", 0.9954, 0.6419, 0.9947], ["Te", 0.9963, 0.6425, 0.123], ["Mo", 0.163, 0.142, 0.0581], ["Te", 0.8293, 0.8077, 0.9946], ["Te", 0.8298, 0.8079, 0.1236], ["Mo", 0.3304, 0.475, 0.0584], ["Te", 0.9952, 0.1409, 0.9942], ["Te", 0.9958, 0.1405, 0.1221], ["Mo", 0.4956, 0.8073, 0.0598], ["Te", 0.1627, 0.4752, 0.9945], ["Te", 0.1632, 0.4766, 0.1216], ["Mo", 0.496, 0.3089, 0.0591], ["Te", 0.1634, 0.9754, 0.9942], ["Te", 0.1623, 0.9763, 0.1229], ["Mo", 0.6631, 0.6416, 0.0593], ["Te", 0.3301, 0.3081, 0.9939], ["Te", 0.3281, 0.3081, 0.1229], ["Mo", 0.8295, 0.9735, 0.059], ["Te", 0.4971, 0.6425, 0.9947], ["Te", 0.4961, 0.6404, 0.1235], ["Mo", 0.6638, 0.1422, 0.0595], ["Te", 0.3307, 0.8097, 0.9949], ["Te", 0.3285, 0.8086, 0.1233], ["Mo", 0.8293, 0.4749, 0.0593], ["Te", 0.4969, 0.1419, 0.9952], ["Te", 0.4967, 0.1426, 0.1232], ["Mo", 0.9963, 0.8092, 0.0588], ["Te", 0.6627, 0.4747, 0.9949], ["Te", 0.6629, 0.4752, 0.1238], ["Mo", 0.9953, 0.3078, 0.0586], ["Te", 0.6618, 0.9728, 0.9962], ["Te", 0.6636, 0.9749, 0.1235], ["Al", 0.7736, 0.4106, 0.3943], ["Al", 0.0168, 0.0704, 0.7252], ["O", 0.2845, 0.7425, 0.3822], ["Al", 0.6728, 0.4867, 0.561], ["Al", 0.0711, 0.7912, 0.6534], ["O", 0.0679, 0.78, 0.3626], ["Al", 0.1527, 0.2402, 0.6323], ["O", 0.7904, 0.4855, 0.5248], ["O", 0.1428, 0.9636, 0.5134], ["O", 0.0523, 0.0968, 0.6635], ["O", 0.3945, 0.1084, 0.4602], ["O", 0.429, 0.5563, 0.6666], ["Al", 0.9591, 0.6167, 0.3642], ["O", 0.8065, 0.768, 0.7646], ["O", 0.353, 0.5709, 0.4089], ["O", 0.3119, 0.2463, 0.5216], ["Al", 0.783, 0.3459, 0.791], ["O", 0.2229, 0.7833, 0.6616], ["Al", 0.698, 0.6077, 0.7805], ["O", 0.5968, 0.1456, 0.3144], ["O", 0.4632, 0.4053, 0.4378], ["O", 0.7449, 0.0628, 0.4569], ["O", 0.5401, 0.4762, 0.3385], ["O", 0.8914, 0.2789, 0.2876], ["O", 0.9179, 0.5318, 0.4234], ["O", 0.3114, 0.2907, 0.7584], ["Al", 0.61, 0.1636, 0.8638], ["Al", 0.2454, 0.5662, 0.7472], ["O", 0.7982, 0.2221, 0.7708], ["Al", 0.6334, 0.3905, 0.717], ["Al", 0.5554, 0.555, 0.7007], ["O", 0.6384, 0.683, 0.4427], ["Al", 0.0243, 0.2691, 0.2719], ["O", 0.0197, 0.2785, 0.6313], ["O", 0.7742, 0.8752, 0.5139], ["Al", 0.3447, 0.5978, 0.4705], ["Al", 0.1418, 0.1925, 0.345], ["O", 0.5411, 0.9455, 0.5696], ["Al", 0.871, 0.2302, 0.604], ["Al", 0.7984, 0.7426, 0.5047], ["O", 0.0122, 0.1416, 0.3047], ["Al", 0.4894, 0.7289, 0.6727], ["Al", 0.2361, 0.4617, 0.3593], ["O", 0.6612, 0.5968, 0.5219], ["O", 0.131, 0.9596, 0.4177], ["Al", 0.401, 0.4312, 0.7922], ["Al", 0.0672, 0.8555, 0.4649], ["Al", 0.5595, 0.1743, 0.4549], ["O", 0.0208, 0.1386, 0.3923], ["Al", 0.9337, 0.817, 0.7224], ["O", 0.6252, 0.7277, 0.6975], ["O", 0.9067, 0.7794, 0.4591], ["Al", 0.3988, 0.7099, 0.374], ["Al", 0.6898, 0.572, 0.3201], ["O", 0.6963, 0.3268, 0.6755], ["O", 0.558, 0.0583, 0.8137], ["O", 0.789, 0.9574, 0.6085], ["O", 0.2797, 0.4702, 0.783], ["O", 0.8664, 0.9451, 0.7065], ["O", 0.7418, 0.5943, 0.2618], ["O", 0.1305, 0.433, 0.7161], ["O", 0.7233, 0.1319, 0.6338], ["O", 0.1535, 0.3207, 0.4693], ["Al", 0.0659, 0.9252, 0.3579], ["O", 0.8825, 0.3744, 0.6007], ["O", 0.568, 0.0866, 0.7246], ["O", 0.0142, 0.7295, 0.7146], ["O", 0.0524, 0.1913, 0.7616], ["Al", 0.3208, 0.0733, 0.6243], ["Al", 0.425, 0.786, 0.5535], ["O", 0.4969, 0.2106, 0.8693], ["Al", 0.8918, 0.4804, 0.4829], ["Al", 0.1869, 0.6839, 0.6109], ["O", 0.3953, 0.5011, 0.4985], ["Al", 0.9178, 0.9573, 0.6416], ["O", 0.0168, 0.6022, 0.5182], ["O", 0.8885, 0.4959, 0.7746], ["O", 0.4239, 0.7465, 0.4947], ["O", 0.9278, 0.9111, 0.3377], ["Al", 0.0745, 0.4042, 0.4549], ["Al", 0.8752, 0.0122, 0.55], ["O", 0.9137, 0.3425, 0.4809], ["O", 0.845, 0.1458, 0.5491], ["O", 0.7881, 0.9227, 0.4034], ["Al", 0.8292, 0.4416, 0.6423], ["O", 0.2607, 0.7492, 0.5556], ["O", 0.1244, 0.3947, 0.31], ["Al", 0.5479, 0.5459, 0.4732], ["O", 0.9972, 0.0081, 0.581], ["O", 0.4915, 0.109, 0.6274], ["O", 0.3135, 0.9211, 0.7466], ["Al", 0.1746, 0.6858, 0.5001], ["O", 0.7075, 0.5549, 0.7185], ["O", 0.1619, 0.6496, 0.7528], ["O", 0.1903, 0.0814, 0.3443], ["Al", 0.7253, 0.8453, 0.738], ["Al", 0.4379, 0.3636, 0.3749], ["O", 0.6739, 0.328, 0.4406], ["O", 0.2388, 0.1869, 0.4391], ["Al", 0.896, 0.0349, 0.3512], ["O", 0.3498, 0.6033, 0.3238], ["Al", 0.3673, 0.3213, 0.5763], ["Al", 0.9893, 0.4026, 0.3385], ["O", 0.3676, 0.7028, 0.717], ["Al", 0.6754, 0.0723, 0.7692], ["O", 0.6799, 0.9356, 0.7687], ["Al", 0.6518, 0.9673, 0.6189], ["O", 0.3288, 0.9829, 0.373], ["Al", 0.6161, 0.1587, 0.6688], ["Al", 0.7541, 0.1963, 0.3225], ["Al", 0.6053, 0.3735, 0.837], ["Al", 0.3592, 0.1963, 0.8433], ["O", 0.1837, 0.5531, 0.4806], ["Al", 0.9189, 0.6149, 0.5638], ["O", 0.5556, 0.8885, 0.6645], ["O", 0.4378, 0.218, 0.374], ["Al", 0.4849, 0.1037, 0.3577], ["Al", 0.4556, 0.058, 0.7703], ["O", 0.0164, 0.55, 0.3268], ["O", 0.9204, 0.7616, 0.5517], ["Al", 0.3429, 0.266, 0.6976], ["Al", 0.6657, 0.7664, 0.3911], ["Al", 0.0006, 0.5851, 0.7354], ["O", 0.2777, 0.3384, 0.3607], ["Al", 0.2782, 0.7811, 0.7188], ["O", 0.3684, 0.0668, 0.5575], ["O", 0.7183, 0.7244, 0.3402], ["O", 0.2677, 0.3832, 0.592], ["O", 0.5683, 0.077, 0.4076], ["Al", 0.2196, 0.8306, 0.3939], ["O", 0.6602, 0.0974, 0.906], ["O", 0.827, 0.3194, 0.3659], ["O", 0.0876, 0.4174, 0.393], ["Al", 0.8203, 0.9706, 0.4617], ["O", 0.2847, 0.1982, 0.6177], ["O", 0.3476, 0.1058, 0.7907], ["Al", 0.3246, 0.5303, 0.619], ["O", 0.5577, 0.8275, 0.384], ["O", 0.5251, 0.3839, 0.5779], ["O", 0.7655, 0.0675, 0.3485], ["O", 0.0791, 0.2812, 0.2148], ["O", 0.7876, 0.5384, 0.6089], ["O", 0.2353, 0.3171, 0.6835], ["O", 0.6201, 0.3218, 0.7729], ["O", 0.0756, 0.965, 0.7428], ["O", 0.3132, 0.106, 0.6925], ["Al", 0.3152, 0.3394, 0.4717], ["Al", 0.6593, 0.9994, 0.3988], ["Al", 0.0863, 0.1629, 0.4489], ["Al", 0.2382, 0.017, 0.7448], ["Al", 0.7831, 0.1874, 0.4984], ["O", 0.4994, 0.3822, 0.6893], ["Al", 0.059, 0.9112, 0.5676], ["Al", 0.182, 0.3277, 0.7432], ["O", 0.0371, 0.6721, 0.6089], ["O", 0.9634, 0.4929, 0.6809], ["O", 0.9661, 0.07, 0.4885], ["O", 0.9435, 0.829, 0.6564], ["O", 0.1689, 0.7893, 0.4572], ["O", 0.447, 0.3641, 0.8368], ["Al", 0.2995, 0.0987, 0.5082], ["Al", 0.0566, 0.4253, 0.6613], ["O", 0.6247, 0.1616, 0.5141], ["O", 0.2188, 0.1339, 0.8727], ["O", 0.7242, 0.3215, 0.8502], ["O", 0.1654, 0.931, 0.6154], ["O", 0.5328, 0.5509, 0.7645], ["Al", 0.5164, 0.079, 0.5648], ["O", 0.7892, 0.5366, 0.3566], ["O", 0.422, 0.6917, 0.6021], ["O", 0.1838, 0.5425, 0.6265], ["Al", 0.2882, 0.0957, 0.401], ["O", 0.5895, 0.737, 0.8333], ["O", 0.6992, 0.535, 0.8315], ["H", 0.7825, 0.5495, 0.2509], ["H", 0.3127, 0.6161, 0.2956], ["H", 0.1266, 0.3657, 0.2028], ["H", 0.812, 0.7996, 0.335], ["H", 0.6305, 0.7582, 0.864], ["H", 0.7488, 0.1456, 0.9121], ["H", 0.1472, 0.1328, 0.8584], ["H", 0.6095, 0.8178, 0.8194]]}, "structure_after_r2scan": {"lattice_angstrom": [[12.271, 0.0, 0.0], [-6.135, 10.627, 0.0], [0.0, 0.0, 27.967]], "sites_fractional": [["Mo", 0.1985, 0.615, 0.0531], ["Te", 0.8656, 0.2789, 0.9899], ["Te", 0.8655, 0.2789, 0.1183], ["Mo", 0.3653, 0.9449, 0.0541], ["Te", 0.0312, 0.6124, 0.9886], ["Te", 0.0318, 0.6125, 0.1179], ["Mo", 0.1989, 0.1135, 0.0533], ["Te", 0.8649, 0.7785, 0.9887], ["Te", 0.8652, 0.7786, 0.1183], ["Mo", 0.3682, 0.4459, 0.0533], ["Te", 0.0317, 0.1118, 0.989], ["Te", 0.0316, 0.1108, 0.118], ["Mo", 0.5301, 0.7768, 0.0538], ["Te", 0.199, 0.4456, 0.9898], ["Te", 0.2001, 0.4476, 0.1157], ["Mo", 0.5304, 0.2785, 0.0542], ["Te", 0.1987, 0.9454, 0.9895], ["Te", 0.1974, 0.9455, 0.1175], ["Mo", 0.699, 0.6136, 0.0535], ["Te", 0.3662, 0.279, 0.9888], ["Te", 0.3644, 0.2789, 0.1184], ["Mo", 0.8664, 0.9444, 0.0535], ["Te", 0.5327, 0.6127, 0.9888], ["Te", 0.5326, 0.612, 0.1183], ["Mo", 0.6983, 0.1127, 0.054], ["Te", 0.3658, 0.78, 0.9889], ["Te", 0.3647, 0.7784, 0.1183], ["Mo", 0.8663, 0.4458, 0.0535], ["Te", 0.5306, 0.1123, 0.9906], ["Te", 0.5316, 0.1121, 0.1185], ["Mo", 0.0302, 0.7776, 0.0534], ["Te", 0.6977, 0.4449, 0.9896], ["Te", 0.6992, 0.4463, 0.1177], ["Mo", 0.0307, 0.2767, 0.0537], ["Te", 0.6981, 0.9443, 0.9901], ["Te", 0.6987, 0.9446, 0.1176], ["Al", 0.7656, 0.417, 0.3952], ["Al", 0.0079, 0.0777, 0.725], ["O", 0.2762, 0.7505, 0.3861], ["Al", 0.6662, 0.4917, 0.5619], ["Al", 0.0641, 0.7978, 0.6551], ["O", 0.0596, 0.7866, 0.3629], ["Al", 0.1471, 0.2459, 0.6328], ["O", 0.7835, 0.4866, 0.5269], ["O", 0.136, 0.9718, 0.5145], ["O", 0.0475, 0.1014, 0.6634], ["O", 0.3859, 0.114, 0.4605], ["O", 0.4211, 0.5629, 0.6678], ["Al", 0.9514, 0.6231, 0.3646], ["O", 0.7991, 0.7788, 0.7645], ["O", 0.3439, 0.5772, 0.4088], ["O", 0.3073, 0.2541, 0.5214], ["Al", 0.7764, 0.35, 0.7935], ["O", 0.2151, 0.7893, 0.663], ["Al", 0.6816, 0.6246, 0.7872], ["O", 0.5886, 0.1516, 0.3146], ["O", 0.456, 0.4117, 0.4378], ["O", 0.7374, 0.0683, 0.4577], ["O", 0.5326, 0.4808, 0.3382], ["O", 0.8836, 0.2859, 0.2887], ["O", 0.91, 0.5382, 0.4245], ["O", 0.2961, 0.2929, 0.7602], ["Al", 0.6066, 0.1678, 0.8656], ["Al", 0.2345, 0.5709, 0.7466], ["O", 0.788, 0.2249, 0.7724], ["Al", 0.6273, 0.4005, 0.7211], ["Al", 0.5459, 0.5613, 0.7038], ["O", 0.6258, 0.6886, 0.4425], ["Al", 0.0149, 0.2744, 0.2708], ["O", 0.0155, 0.2821, 0.6309], ["O", 0.7655, 0.8816, 0.5152], ["Al", 0.3381, 0.6052, 0.4707], ["Al", 0.133, 0.1993, 0.3451], ["O", 0.5329, 0.9527, 0.5713], ["Al", 0.8655, 0.234, 0.6059], ["Al", 0.7931, 0.7511, 0.5068], ["O", 0.0028, 0.1482, 0.3054], ["Al", 0.4811, 0.735, 0.6738], ["Al", 0.2275, 0.468, 0.3588], ["O", 0.6568, 0.6023, 0.5217], ["O", 0.1258, 0.9646, 0.4181], ["Al", 0.3853, 0.4318, 0.7943], ["Al", 0.0591, 0.864, 0.4662], ["Al", 0.551, 0.1801, 0.4558], ["O", 0.0123, 0.1434, 0.393], ["Al", 0.9257, 0.8231, 0.7236], ["O", 0.6162, 0.7331, 0.6988], ["O", 0.8987, 0.7947, 0.4598], ["Al", 0.3884, 0.717, 0.3744], ["Al", 0.6828, 0.5786, 0.3206], ["O", 0.6892, 0.3359, 0.6784], ["O", 0.5471, 0.0617, 0.815], ["O", 0.7824, 0.9672, 0.609], ["O", 0.2654, 0.4736, 0.7831], ["O", 0.857, 0.9552, 0.7053], ["O", 0.7384, 0.6069, 0.2633], ["O", 0.1226, 0.4414, 0.7131], ["O", 0.7146, 0.1404, 0.6343], ["O", 0.1465, 0.3275, 0.4697], ["Al", 0.057, 0.9315, 0.3586], ["O", 0.8898, 0.385, 0.6097], ["O", 0.5595, 0.0912, 0.7259], ["O", 0.0084, 0.7383, 0.7167], ["O", 0.0363, 0.2007, 0.7586], ["Al", 0.3128, 0.0806, 0.6257], ["Al", 0.4173, 0.7932, 0.5547], ["O", 0.4925, 0.2156, 0.8707], ["Al", 0.8845, 0.4857, 0.4838], ["Al", 0.1806, 0.692, 0.6119], ["O", 0.3883, 0.5077, 0.4984], ["Al", 0.9112, 0.9643, 0.642], ["O", 0.0094, 0.6068, 0.5193], ["O", 0.8822, 0.4999, 0.7773], ["O", 0.4164, 0.7527, 0.4959], ["O", 0.9187, 0.9175, 0.3387], ["Al", 0.0678, 0.4111, 0.455], ["Al", 0.8681, 0.0202, 0.5507], ["O", 0.907, 0.3483, 0.4812], ["O", 0.8379, 0.1543, 0.5498], ["O", 0.7768, 0.9286, 0.4038], ["Al", 0.8232, 0.4521, 0.6465], ["O", 0.2532, 0.7568, 0.5562], ["O", 0.1166, 0.3999, 0.3095], ["Al", 0.541, 0.552, 0.4734], ["O", 0.9875, 0.0107, 0.581], ["O", 0.4848, 0.1183, 0.629], ["O", 0.3042, 0.9284, 0.7477], ["Al", 0.167, 0.6924, 0.5008], ["O", 0.6957, 0.5637, 0.7235], ["O", 0.1551, 0.657, 0.755], ["O", 0.1809, 0.0876, 0.3451], ["Al", 0.7185, 0.8552, 0.7371], ["Al", 0.4298, 0.37, 0.3749], ["O", 0.6664, 0.3338, 0.4417], ["O", 0.2305, 0.1937, 0.4388], ["Al", 0.8877, 0.0422, 0.3512], ["O", 0.3391, 0.6117, 0.3241], ["Al", 0.3601, 0.3281, 0.5767], ["Al", 0.9811, 0.4075, 0.3381], ["O", 0.3581, 0.7088, 0.7172], ["Al", 0.6659, 0.0743, 0.7723], ["O", 0.6714, 0.9372, 0.7719], ["Al", 0.6442, 0.9749, 0.6202], ["O", 0.3217, 0.9897, 0.3733], ["Al", 0.609, 0.1675, 0.6711], ["Al", 0.7461, 0.2035, 0.3229], ["Al", 0.598, 0.3776, 0.8394], ["Al", 0.3521, 0.1983, 0.8462], ["O", 0.1766, 0.5605, 0.4803], ["Al", 0.9127, 0.6201, 0.5653], ["O", 0.5521, 0.8955, 0.6664], ["O", 0.4299, 0.2245, 0.3742], ["Al", 0.4773, 0.1104, 0.3581], ["Al", 0.4469, 0.0637, 0.7716], ["O", 0.0091, 0.5558, 0.3281], ["O", 0.9145, 0.7666, 0.5521], ["Al", 0.3354, 0.2732, 0.7008], ["Al", 0.6551, 0.7723, 0.3911], ["Al", 0.9936, 0.594, 0.7388], ["O", 0.2699, 0.3451, 0.3607], ["Al", 0.2701, 0.7881, 0.7205], ["O", 0.362, 0.0735, 0.5585], ["O", 0.7095, 0.7301, 0.3409], ["O", 0.2628, 0.3915, 0.5925], ["O", 0.5613, 0.0842, 0.4083], ["Al", 0.2105, 0.8392, 0.3954], ["O", 0.6698, 0.094, 0.8979], ["O", 0.8182, 0.3256, 0.3668], ["O", 0.0796, 0.4225, 0.393], ["Al", 0.8122, 0.9741, 0.4622], ["O", 0.2742, 0.2017, 0.6161], ["O", 0.3411, 0.1129, 0.792], ["Al", 0.3154, 0.5366, 0.6205], ["O", 0.5481, 0.8347, 0.3835], ["O", 0.5182, 0.3896, 0.5783], ["O", 0.7576, 0.075, 0.3491], ["O", 0.0585, 0.2731, 0.2135], ["O", 0.7811, 0.5432, 0.61], ["O", 0.2299, 0.3235, 0.6838], ["O", 0.6127, 0.3262, 0.7755], ["O", 0.0664, 0.9727, 0.7434], ["O", 0.3041, 0.1137, 0.6936], ["Al", 0.3083, 0.3457, 0.4717], ["Al", 0.6522, 0.0059, 0.3994], ["Al", 0.0783, 0.1695, 0.4496], ["Al", 0.2291, 0.0252, 0.7467], ["Al", 0.7754, 0.1931, 0.4988], ["O", 0.4917, 0.3887, 0.6928], ["Al", 0.0527, 0.9169, 0.5687], ["Al", 0.1698, 0.3344, 0.7422], ["O", 0.0306, 0.68, 0.6099], ["O", 0.9582, 0.508, 0.6838], ["O", 0.9574, 0.0766, 0.4891], ["O", 0.9352, 0.8345, 0.6575], ["O", 0.158, 0.7953, 0.4586], ["O", 0.4344, 0.3657, 0.8385], ["Al", 0.2932, 0.1054, 0.5093], ["Al", 0.0407, 0.4316, 0.6586], ["O", 0.6173, 0.1673, 0.515], ["O", 0.2052, 0.1179, 0.8698], ["O", 0.7185, 0.3277, 0.8525], ["O", 0.1583, 0.9371, 0.6165], ["O", 0.5159, 0.5567, 0.7673], ["Al", 0.5096, 0.0868, 0.5666], ["O", 0.7811, 0.5431, 0.358], ["O", 0.4133, 0.6995, 0.6038], ["O", 0.1739, 0.5487, 0.6254], ["Al", 0.2806, 0.1026, 0.4012], ["O", 0.637, 0.7309, 0.8354], ["O", 0.6871, 0.539, 0.8339], ["H", 0.7593, 0.5539, 0.2452], ["H", 0.3087, 0.622, 0.2938], ["H", 0.1109, 0.35, 0.1965], ["H", 0.8024, 0.8055, 0.3356], ["H", 0.6731, 0.7327, 0.8662], ["H", 0.7518, 0.1476, 0.9113], ["H", 0.1675, 0.148, 0.8924], ["H", 0.6498, 0.8145, 0.8286]]}, "definitions": "The barrier for holes is the channel's valence edge less the insulator's, and that for electrons is the insulator's conduction edge less the channel's. By our own rule, the glass's valence edge passes over one filled level for every 20 anions, which in oxides usually puts it 0.2 to 0.7 eV under the highest, and with nitrogen can put it further. Its conduction edge passes over up to as many empty levels that are spread over fewer than ten atoms.", "run_times": ["r²SCAN and HSE06 on the channel in our DFT code, 2 runs (3 to 12 atoms): 17 to 235 s each on 16 vCPUs (AMD EPYC, Intel Xeon).", "melt, quench and vibrations of the glass with PET-MAD, 6 runs (125 atoms): 1,840 to 2,189 s each on 4 vCPUs (Intel Xeon).", "r²SCAN relaxation of the glass in our DFT code, 6 runs (125 atoms): 111 to 282 s each on 16 vCPUs (AMD EPYC, Intel Xeon).", "levels of the glass in our DFT code, once with HSE06 and twice with dielectric-dependent PBE0, 6 runs (125 atoms): 141 to 354 s each on 16 vCPUs (AMD EPYC, Intel Xeon).", "melt and quench of the film with PET-MAD, 16 runs (182 atoms): 1,233 to 3,356 s each on 4 vCPUs (AMD EPYC, Intel Xeon).", "relaxation of the sheet on the film with PET-MAD and D3, 16 runs (218 atoms): 474 to 2,019 s each on 4 vCPUs (AMD EPYC, Intel Xeon).", "r²SCAN+rVV10 relaxation of the stack in our DFT code, 16 runs (218 atoms): 85 to 176 s each on 16 vCPUs (AMD EPYC, Intel Xeon)."]}